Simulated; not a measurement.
{"series": "Core levels of the products of the adsorption of MoOCl4 on metals with adsorbed O", "what_changes": "the metal, with its usual cover of O", "about": "These values are gathered from the members' own records, and the series may have further members that aren't given here. A pair of members is compared in the methods that have both. The methods disagree on it if two put it in opposite orders, each by more than any stated margin, and it's otherwise too close to tell if one is within that margin. Signs are counted likewise. A percentage is null where the mean size is within the margin. Agreement between methods doesn't show that they're right.", "quantities": [{"quantity": "Mo 3d5/2 binding energy from the Fermi level, in eV", "methods_and_checks": ["Plane-wave PAW DFT in VASP 6.6.1, as the difference of total energies with and without a core hole, corrected on a surface for the hole's periodic images. Each functional takes the same structure, which r²SCAN+rVV10 in our DFT code relaxed, mostly from a learned potential's proposal. Each element's binding energies are tied to one measured line, so the functionals' agreement on their size shows little, and it's their changes between members that test them. The runs have a frozen core, and on our test molecules r²SCAN's 2p shifts of Al, Si, P and S were on average 6 to 7% larger than all-electron PySCF's, by up to 0.6 eV, and some metals' were off by as large a share or more. A small shift whose initial- and final-state parts nearly cancel can be off by a larger one. A member with unlike atoms of an element gives the sort that its note names. Unless the quantity names an element, that atom can be of another element from one member to the next, as the one that binds comes first. Outside metals each face has its own zero, its vacuum level, so a change of binding energy between faces includes that of their potentials, and spectra wouldn't show it as it stands. Members can differ in their site and coverage, and their own records have the known errors."], "members": [{"member": "Mo(110), with half a layer of O in threefold hollows (2×1)", "note": "3d5/2 of Mo in Cl3MoO, bonded to O and 3 Cl, and to 2 O of the surface; its sort is unchecked against measurements", "r²SCAN": 229.45, "RPBE": 229.34, "PBEsol": 229.34}, {"member": "Ru(0001), with a quarter layer of O in hcp hollows (2×2)", "note": "3d5/2 of Mo in Cl3MoO, bonded to O and 3 Cl, and to O and Ru of the surface; its sort is unchecked against measurements", "r²SCAN": 229.3, "RPBE": 229.21, "PBEsol": 229.2}, {"member": "Ir(111), with a quarter layer of O in fcc hollows (2×2)", "note": "3d5/2 of Mo in Cl3MoO, bonded to O and 3 Cl, and to O of the surface; its sort is unchecked against measurements", "r²SCAN": 229.95, "RPBE": 229.78, "PBEsol": 229.77}], "agreement": {"margin": 0.1, "all methods": {"on_each_member's_sign": {"agree": 3, "disagree": 0}, "on_each_pair's_order": {"agree": 3, "disagree": 0}}, "RPBE against r²SCAN": {"on_each_member's_sign": {"agree": 3, "disagree": 0}, "on_each_pair's_order": {"agree": 3, "disagree": 0}, "mean_difference": -0.123, "mean_absolute_difference_as_percent_of_the_mean_size": 0.1, "mean_absolute_difference_in_changes_between_members_as_percent_of_their_mean_size": 12.3}, "PBEsol against r²SCAN": {"on_each_member's_sign": {"agree": 3, "disagree": 0}, "on_each_pair's_order": {"agree": 3, "disagree": 0}, "mean_difference": -0.13, "mean_absolute_difference_as_percent_of_the_mean_size": 0.1, "mean_absolute_difference_in_changes_between_members_as_percent_of_their_mean_size": 12.3}}}, {"quantity": "shift from free MoOCl4's Mo bonded to O and 4 Cl, in eV", "methods_and_checks": ["Plane-wave PAW DFT in VASP 6.6.1, as the difference of total energies with and without a core hole, corrected on a surface for the hole's periodic images. Each functional takes the same structure, which r²SCAN+rVV10 in our DFT code relaxed, mostly from a learned potential's proposal. Each element's binding energies are tied to one measured line, so the functionals' agreement on their size shows little, and it's their changes between members that test them. The runs have a frozen core, and on our test molecules r²SCAN's 2p shifts of Al, Si, P and S were on average 6 to 7% larger than all-electron PySCF's, by up to 0.6 eV, and some metals' were off by as large a share or more. A small shift whose initial- and final-state parts nearly cancel can be off by a larger one. A member with unlike atoms of an element gives the sort that its note names. Unless the quantity names an element, that atom can be of another element from one member to the next, as the one that binds comes first. Outside metals each face has its own zero, its vacuum level, so a change of binding energy between faces includes that of their potentials, and spectra wouldn't show it as it stands. Members can differ in their site and coverage, and their own records have the known errors."], "members": [{"member": "Mo(110), with half a layer of O in threefold hollows (2×1)", "note": "3d5/2 of Mo in Cl3MoO, bonded to O and 3 Cl, and to 2 O of the surface; counted from free MoOCl4's Mo bonded to O and 4 Cl; its sort is unchecked against measurements", "r²SCAN": -5.54, "RPBE": -5.31, "PBEsol": -5.04}, {"member": "Ru(0001), with a quarter layer of O in hcp hollows (2×2)", "note": "3d5/2 of Mo in Cl3MoO, bonded to O and 3 Cl, and to O and Ru of the surface; counted from free MoOCl4's Mo bonded to O and 4 Cl; its sort is unchecked against measurements", "r²SCAN": -5.56, "RPBE": -5.33, "PBEsol": -5.03}, {"member": "Ir(111), with a quarter layer of O in fcc hollows (2×2)", "note": "3d5/2 of Mo in Cl3MoO, bonded to O and 3 Cl, and to O of the surface; counted from free MoOCl4's Mo bonded to O and 4 Cl; its sort is unchecked against measurements", "r²SCAN": -4.41, "RPBE": -4.31, "PBEsol": -4.03}], "agreement": {"margin": 0.1, "all methods": {"on_each_member's_sign": {"agree": 3, "disagree": 0}, "on_each_pair's_order": {"agree": 2, "disagree": 0, "too_close_to_tell": 1}}, "RPBE against r²SCAN": {"on_each_member's_sign": {"agree": 3, "disagree": 0}, "on_each_pair's_order": {"agree": 2, "disagree": 0, "too_close_to_tell": 1}, "mean_difference": 0.187, "mean_absolute_difference_as_percent_of_the_mean_size": 3.6, "mean_absolute_difference_in_changes_between_members_as_percent_of_their_mean_size": 11.3}, "PBEsol against r²SCAN": {"on_each_member's_sign": {"agree": 3, "disagree": 0}, "on_each_pair's_order": {"agree": 2, "disagree": 0, "too_close_to_tell": 1}, "mean_difference": 0.47, "mean_absolute_difference_as_percent_of_the_mean_size": 9.1, "mean_absolute_difference_in_changes_between_members_as_percent_of_their_mean_size": 13.0}}}, {"quantity": "Cl 2p3/2 binding energy from the Fermi level, in eV", "methods_and_checks": ["Plane-wave PAW DFT in VASP 6.6.1, as the difference of total energies with and without a core hole, corrected on a surface for the hole's periodic images. Each functional takes the same structure, which r²SCAN+rVV10 in our DFT code relaxed, mostly from a learned potential's proposal. Each element's binding energies are tied to one measured line, so the functionals' agreement on their size shows little, and it's their changes between members that test them. The runs have a frozen core, and on our test molecules r²SCAN's 2p shifts of Al, Si, P and S were on average 6 to 7% larger than all-electron PySCF's, by up to 0.6 eV, and some metals' were off by as large a share or more. A small shift whose initial- and final-state parts nearly cancel can be off by a larger one. A member with unlike atoms of an element gives the sort that its note names. Unless the quantity names an element, that atom can be of another element from one member to the next, as the one that binds comes first. Outside metals each face has its own zero, its vacuum level, so a change of binding energy between faces includes that of their potentials, and spectra wouldn't show it as it stands. Members can differ in their site and coverage, and their own records have the known errors."], "members": [{"member": "Mo(110), with half a layer of O in threefold hollows (2×1)", "note": "2p3/2 of Cl, bonded to 3 Mo of the surface; its sort is unchecked against measurements", "r²SCAN": 198.88, "RPBE": 198.94, "PBEsol": 199.01}, {"member": "Ru(0001), with a quarter layer of O in hcp hollows (2×2)", "note": "2p3/2 of Cl, bonded to 3 Ru of the surface; its sort is unchecked against measurements", "r²SCAN": 198.41, "RPBE": 198.51, "PBEsol": 198.59}, {"member": "Ir(111), with a quarter layer of O in fcc hollows (2×2)", "note": "2p3/2 of Cl, bonded to 3 Ir of the surface; its sort is unchecked against measurements", "r²SCAN": 198.5, "RPBE": 198.61, "PBEsol": 198.67}], "agreement": {"margin": 0.1, "all methods": {"on_each_member's_sign": {"agree": 3, "disagree": 0}, "on_each_pair's_order": {"agree": 2, "disagree": 0, "too_close_to_tell": 1}}, "RPBE against r²SCAN": {"on_each_member's_sign": {"agree": 3, "disagree": 0}, "on_each_pair's_order": {"agree": 2, "disagree": 0, "too_close_to_tell": 1}, "mean_difference": 0.09, "mean_absolute_difference_as_percent_of_the_mean_size": 0.0, "mean_absolute_difference_in_changes_between_members_as_percent_of_their_mean_size": 10.6}, "PBEsol against r²SCAN": {"on_each_member's_sign": {"agree": 3, "disagree": 0}, "on_each_pair's_order": {"agree": 2, "disagree": 0, "too_close_to_tell": 1}, "mean_difference": 0.16, "mean_absolute_difference_as_percent_of_the_mean_size": 0.1, "mean_absolute_difference_in_changes_between_members_as_percent_of_their_mean_size": 10.6}}}, {"quantity": "shift from free MoOCl4's Cl bonded to Mo, in eV", "methods_and_checks": ["Plane-wave PAW DFT in VASP 6.6.1, as the difference of total energies with and without a core hole, corrected on a surface for the hole's periodic images. Each functional takes the same structure, which r²SCAN+rVV10 in our DFT code relaxed, mostly from a learned potential's proposal. Each element's binding energies are tied to one measured line, so the functionals' agreement on their size shows little, and it's their changes between members that test them. The runs have a frozen core, and on our test molecules r²SCAN's 2p shifts of Al, Si, P and S were on average 6 to 7% larger than all-electron PySCF's, by up to 0.6 eV, and some metals' were off by as large a share or more. A small shift whose initial- and final-state parts nearly cancel can be off by a larger one. A member with unlike atoms of an element gives the sort that its note names. Unless the quantity names an element, that atom can be of another element from one member to the next, as the one that binds comes first. Outside metals each face has its own zero, its vacuum level, so a change of binding energy between faces includes that of their potentials, and spectra wouldn't show it as it stands. Members can differ in their site and coverage, and their own records have the known errors."], "members": [{"member": "Mo(110), with half a layer of O in threefold hollows (2×1)", "note": "2p3/2 of Cl, bonded to 3 Mo of the surface; counted from free MoOCl4's Cl bonded to Mo; its sort is unchecked against measurements", "r²SCAN": -1.82, "RPBE": -1.84, "PBEsol": -1.65}, {"member": "Ru(0001), with a quarter layer of O in hcp hollows (2×2)", "note": "2p3/2 of Cl, bonded to 3 Ru of the surface; counted from free MoOCl4's Cl bonded to Mo; its sort is unchecked against measurements", "r²SCAN": -2.17, "RPBE": -2.15, "PBEsol": -1.92}, {"member": "Ir(111), with a quarter layer of O in fcc hollows (2×2)", "note": "2p3/2 of Cl, bonded to 3 Ir of the surface; counted from free MoOCl4's Cl bonded to Mo; its sort is unchecked against measurements", "r²SCAN": -1.57, "RPBE": -1.61, "PBEsol": -1.41}], "agreement": {"margin": 0.1, "all methods": {"on_each_member's_sign": {"agree": 3, "disagree": 0}, "on_each_pair's_order": {"agree": 3, "disagree": 0}}, "RPBE against r²SCAN": {"on_each_member's_sign": {"agree": 3, "disagree": 0}, "on_each_pair's_order": {"agree": 3, "disagree": 0}, "mean_difference": -0.0133, "mean_absolute_difference_as_percent_of_the_mean_size": 1.4, "mean_absolute_difference_in_changes_between_members_as_percent_of_their_mean_size": 10.0}, "PBEsol against r²SCAN": {"on_each_member's_sign": {"agree": 3, "disagree": 0}, "on_each_pair's_order": {"agree": 3, "disagree": 0}, "mean_difference": 0.193, "mean_absolute_difference_as_percent_of_the_mean_size": 10.4, "mean_absolute_difference_in_changes_between_members_as_percent_of_their_mean_size": 15.0}}}, {"quantity": "O 1s binding energy from the Fermi level, in eV", "methods_and_checks": ["Plane-wave PAW DFT in VASP 6.6.1, as the difference of total energies with and without a core hole, corrected on a surface for the hole's periodic images. Each functional takes the same structure, which r²SCAN+rVV10 in our DFT code relaxed, mostly from a learned potential's proposal. Each element's binding energies are tied to one measured line, so the functionals' agreement on their size shows little, and it's their changes between members that test them. The runs have a frozen core, and on our test molecules r²SCAN's 2p shifts of Al, Si, P and S were on average 6 to 7% larger than all-electron PySCF's, by up to 0.6 eV, and some metals' were off by as large a share or more. A small shift whose initial- and final-state parts nearly cancel can be off by a larger one. A member with unlike atoms of an element gives the sort that its note names. Unless the quantity names an element, that atom can be of another element from one member to the next, as the one that binds comes first. Outside metals each face has its own zero, its vacuum level, so a change of binding energy between faces includes that of their potentials, and spectra wouldn't show it as it stands. Members can differ in their site and coverage, and their own records have the known errors."], "members": [{"member": "Mo(110), with half a layer of O in threefold hollows (2×1)", "note": "1s of O in Cl3MoO, bonded to Mo; its sort is unchecked against measurements", "r²SCAN": 530.42, "RPBE": 530.5, "PBEsol": 530.65}, {"member": "Ru(0001), with a quarter layer of O in hcp hollows (2×2)", "note": "1s of O in Cl3MoO, bonded to Mo; its sort is unchecked against measurements", "r²SCAN": 530.11, "RPBE": 530.13, "PBEsol": 530.28}, {"member": "Ir(111), with a quarter layer of O in fcc hollows (2×2)", "note": "1s of O in Cl3MoO, bonded to Mo, and to Ir of the surface; its sort is unchecked against measurements", "r²SCAN": 530.32, "RPBE": 530.36, "PBEsol": 530.56}], "agreement": {"margin": 0.1, "all methods": {"on_each_member's_sign": {"agree": 3, "disagree": 0}, "on_each_pair's_order": {"agree": 2, "disagree": 0, "too_close_to_tell": 1}}, "RPBE against r²SCAN": {"on_each_member's_sign": {"agree": 3, "disagree": 0}, "on_each_pair's_order": {"agree": 2, "disagree": 0, "too_close_to_tell": 1}, "mean_difference": 0.0467, "mean_absolute_difference_as_percent_of_the_mean_size": 0.0, "mean_absolute_difference_in_changes_between_members_as_percent_of_their_mean_size": 19.4}, "PBEsol against r²SCAN": {"on_each_member's_sign": {"agree": 3, "disagree": 0}, "on_each_pair's_order": {"agree": 2, "disagree": 0, "too_close_to_tell": 1}, "mean_difference": 0.213, "mean_absolute_difference_as_percent_of_the_mean_size": 0.0, "mean_absolute_difference_in_changes_between_members_as_percent_of_their_mean_size": 22.6}}}, {"quantity": "shift from free MoOCl4's O bonded to Mo, in eV", "methods_and_checks": ["Plane-wave PAW DFT in VASP 6.6.1, as the difference of total energies with and without a core hole, corrected on a surface for the hole's periodic images. Each functional takes the same structure, which r²SCAN+rVV10 in our DFT code relaxed, mostly from a learned potential's proposal. Each element's binding energies are tied to one measured line, so the functionals' agreement on their size shows little, and it's their changes between members that test them. The runs have a frozen core, and on our test molecules r²SCAN's 2p shifts of Al, Si, P and S were on average 6 to 7% larger than all-electron PySCF's, by up to 0.6 eV, and some metals' were off by as large a share or more. A small shift whose initial- and final-state parts nearly cancel can be off by a larger one. A member with unlike atoms of an element gives the sort that its note names. Unless the quantity names an element, that atom can be of another element from one member to the next, as the one that binds comes first. Outside metals each face has its own zero, its vacuum level, so a change of binding energy between faces includes that of their potentials, and spectra wouldn't show it as it stands. Members can differ in their site and coverage, and their own records have the known errors."], "members": [{"member": "Mo(110), with half a layer of O in threefold hollows (2×1)", "note": "1s of O in Cl3MoO, bonded to Mo; counted from free MoOCl4's O bonded to Mo; its sort is unchecked against measurements", "r²SCAN": -3.61, "RPBE": -3.52, "PBEsol": -3.31}, {"member": "Ru(0001), with a quarter layer of O in hcp hollows (2×2)", "note": "1s of O in Cl3MoO, bonded to Mo; counted from free MoOCl4's O bonded to Mo; its sort is unchecked against measurements", "r²SCAN": -3.8, "RPBE": -3.77, "PBEsol": -3.54}, {"member": "Ir(111), with a quarter layer of O in fcc hollows (2×2)", "note": "1s of O in Cl3MoO, bonded to Mo, and to Ir of the surface; counted from free MoOCl4's O bonded to Mo; its sort is unchecked against measurements", "r²SCAN": -3.09, "RPBE": -3.09, "PBEsol": -2.82}], "agreement": {"margin": 0.1, "all methods": {"on_each_member's_sign": {"agree": 3, "disagree": 0}, "on_each_pair's_order": {"agree": 3, "disagree": 0}}, "RPBE against r²SCAN": {"on_each_member's_sign": {"agree": 3, "disagree": 0}, "on_each_pair's_order": {"agree": 3, "disagree": 0}, "mean_difference": 0.04, "mean_absolute_difference_as_percent_of_the_mean_size": 1.1, "mean_absolute_difference_in_changes_between_members_as_percent_of_their_mean_size": 12.7}, "PBEsol against r²SCAN": {"on_each_member's_sign": {"agree": 3, "disagree": 0}, "on_each_pair's_order": {"agree": 3, "disagree": 0}, "mean_difference": 0.277, "mean_absolute_difference_as_percent_of_the_mean_size": 7.9, "mean_absolute_difference_in_changes_between_members_as_percent_of_their_mean_size": 5.6}}}, {"quantity": "shift from the substrate's own line, of a surface atom that the species has changed, in eV", "methods_and_checks": ["Plane-wave PAW DFT in VASP 6.6.1, as the difference of total energies with and without a core hole, corrected on a surface for the hole's periodic images. Each functional takes the same structure, which r²SCAN+rVV10 in our DFT code relaxed, mostly from a learned potential's proposal. Each element's binding energies are tied to one measured line, so the functionals' agreement on their size shows little, and it's their changes between members that test them. The runs have a frozen core, and on our test molecules r²SCAN's 2p shifts of Al, Si, P and S were on average 6 to 7% larger than all-electron PySCF's, by up to 0.6 eV, and some metals' were off by as large a share or more. A small shift whose initial- and final-state parts nearly cancel can be off by a larger one. A member with unlike atoms of an element gives the sort that its note names. Unless the quantity names an element, that atom can be of another element from one member to the next, as the one that binds comes first. Outside metals each face has its own zero, its vacuum level, so a change of binding energy between faces includes that of their potentials, and spectra wouldn't show it as it stands. Members can differ in their site and coverage, and their own records have the known errors."], "members": [{"member": "Mo(110), with half a layer of O in threefold hollows (2×1)", "note": "3d5/2 of surface Mo bonded to O and 10 Mo, and to Cl of the species; its sort is unchecked against measurements", "r²SCAN": 0.16, "RPBE": 0.11, "PBEsol": 0.12}, {"member": "Ru(0001), with a quarter layer of O in hcp hollows (2×2)", "note": "3d5/2 of surface Ru bonded to 9 Ru, and to Cl of the species; its sort is unchecked against measurements", "r²SCAN": -0.32, "RPBE": -0.28, "PBEsol": -0.26}, {"member": "Ir(111), with a quarter layer of O in fcc hollows (2×2)", "note": "4f7/2 of surface Ir bonded to 9 Ir, and to O of the species; its sort is unchecked against measurements", "r²SCAN": -0.21, "RPBE": -0.21, "PBEsol": -0.2}], "agreement": {"margin": 0.1, "all methods": {"on_each_member's_sign": {"agree": 3, "disagree": 0}, "on_each_pair's_order": {"agree": 2, "disagree": 0, "too_close_to_tell": 1}}, "RPBE against r²SCAN": {"on_each_member's_sign": {"agree": 3, "disagree": 0}, "on_each_pair's_order": {"agree": 2, "disagree": 0, "too_close_to_tell": 1}, "mean_difference": -0.00333, "mean_absolute_difference_as_percent_of_the_mean_size": 13.0, "mean_absolute_difference_in_changes_between_members_as_percent_of_their_mean_size": 18.7}, "PBEsol against r²SCAN": {"on_each_member's_sign": {"agree": 3, "disagree": 0}, "on_each_pair's_order": {"agree": 2, "disagree": 0, "too_close_to_tell": 1}, "mean_difference": 0.01, "mean_absolute_difference_as_percent_of_the_mean_size": 15.9, "mean_absolute_difference_in_changes_between_members_as_percent_of_their_mean_size": 20.8}}}]}